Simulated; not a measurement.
{"formula": "Bi3SiS6", "space_group": "Cmc2_1", "property": "Bader charges", "method": {"name": "r²SCAN+rVV10, with Bader's analysis of the density", "program": "our DFT code", "known_error": "In our tests on over 100 crystals, our DFT code's and VASP's mean charges of an element differed by 0.01 e in the median, and by about 0.3 e at most, in perchlorates, where our DFT code's match a calculation with all the electrons."}, "notes": ["Sites are numbered by element in the order of the structure's list, and are given only where an element's atoms differ by 0.05 e or more.", "A Bader charge is not an oxidation state: in a salt it's usually smaller, and in an alloy it also counts how the atoms share the space.", "Our own script averages the atoms' charges, and gives any maximum of the density on a bond between two like atoms of a non-metal or metalloid to those atoms.", "Electrons between the atoms, as in an electride, count as an atom's unless the density has a maximum there.", "The values leave out spin–orbit coupling."], "structure": {"cell": {"a": 10.845, "b": 13.661, "c": 6.671}, "sites": [["Bi", "4a", 0, 0.0974, 0], ["Bi", "8b", 0.1875, 0.3986, 0.0616], ["Si", "4a", 0, 0.3041, 0.6178], ["S", "4a", 0, 0.2829, 0.3063], ["S", "4a", 0, 0.4528, 0.7253], ["S", "8b", 0.1602, 0.2424, 0.7597], ["S", "8b", 0.1607, 0.0199, 0.2893]], "relaxed_in": "r²SCAN+rVV10", "starting_structure": "a calculated one from the Alexandria database"}, "values": {"mean_charges_e": {"Bi": 1.31, "Si": 2.65, "S": -1.09}, "charges_of_unlike_sites_e": {"S1": -1.25, "S2": -1.19, "S3": -1.17, "S4": -0.89}, "mean_basin_volumes_Å3": {"Bi": 23.5, "Si": 6.2, "S": 28.4}}, "ground_state": {"method": "r²SCAN+rVV10", "program": "our DFT code", "energy_above_hull_meV_per_atom": 99, "magnetic_order": "none"}, "notes_on_the_results": {"notes": ["The remaining notes are on the crystal's structure and ground state.", "Spin–orbit coupling takes the ground state's density of states at the Fermi level from 0.47 to 0.30 per eV per atom."]}, "run_times": {"this_property": ["Our DFT code, r²SCAN+rVV10 single point with Bader charges (20 atoms, 192 k-points): 26 s on 16 vCPUs (AMD EPYC)."]}}